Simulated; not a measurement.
{"formula": "KAgO", "space_group": "I4/mmm", "property": "point defect", "of": {"defect": "N on O's site"}, "method": {"name": "HSE06 supercell at one k-point, with the atoms held where r²SCAN left them after a search in PBEsol, and corrected for its size", "program": "VASP 6.6.1, with our DFT code for the band gap and the permittivities, and pydefect 0.10.1 for the correction"}, "notes": ["Charges from +3 to −1 were calculated, in a supercell of 48 atoms whose images lie 10.9 Å apart. There, at one mean-value k-point, away from Γ, VASP relaxed 16 defect structures with PBEsol, and then, with r²SCAN, the best at each charge that the defect held. A relaxation stops, often at its first step in the second functional, once it is predicted to gain under 4 meV more in the first or 8 meV in the second, and that gain is counted. One that runs out of steps may have up to 50 meV left. The size correction (after Kumagai and Oba) uses a static permittivity of 5.0 to 6.3 by axis.", "Only the nearest neighbours are listed, so longer bonds may be left out.", "The remaining notes are on the crystal's structure and ground state.", "r²SCAN puts Cu's and Ag's filled d levels too high, so such a compound's gap is typically 0.8 to 1.5 eV too narrow, and can close."], "caution": "Some of these results are doubtful; see the notes after them.", "structure": {"cell": {"a": 9.837, "c": 5.447}, "sites": [["K", "8i", 0.3213, 0, 0], ["Ag", "8h", 0.3513, 0.3513, 0], ["O", "8j", 0.2049, 0.5, 0]], "relaxed_in": "r²SCAN", "starting_structure": "a measured one from the Crystallography Open Database"}, "values": {"host_band_gap_eV": 2.94, "stable_charges": null, "transition_levels": [{"charges": "+2/0", "above_valence_band_eV": null, "below_conduction_band_eV": null}, {"charges": "0/-1", "above_valence_band_eV": 2.51, "below_conduction_band_eV": 0.43}]}, "ground_state": {"method": "r²SCAN", "program": "our DFT code", "energy_above_hull_meV_per_atom": 0, "magnetic_order": "none"}, "notes_on_the_results": {"notes": ["VASP then ran HSE06 on four of the defect's structures and on the perfect cell, with the atoms held. Those are the states that were stable in r²SCAN or might become so, and the hybrid hasn't tested any other charge. The valence-band top is the perfect cell's highest level, moved by r²SCAN's step from its k-point to the true top, and the gap of 2.9 eV is HSE06's by our DFT code.", "As the Fermi level rises through the gap, the defect's charge seems to go from +2 to 0, then −1. (+2/0) isn't settled: at a charge of +1, a further electron may well be held like the one before it, but this method can't show by how much. Whatever that state's energy, the charges +2 and 0 cross 0.02 eV above the valence-band top and 2.92 eV below the conduction-band bottom. The charge of 0 may not be stable at all, since the state at a charge of +1 may lie lower. (0/−1) lies 2.51 eV above the valence-band top and 0.43 eV below the conduction-band bottom.", "Counting from the valence-band top, the study from r²SCAN's energies, in the same gap, has (0/−1) at 2.42 eV.", "At a charge of −1, it has 2 Ag at 2.01 Å and 4 K at 2.72 to 2.75 Å, where O had 2 Ag at 2.05 Å and 4 K at 2.67 to 2.74 Å. At a charge of 0, with one unpaired electron and 73% of the atoms' spin on one N, it has 2 Ag at 2.01 Å and 4 K at 2.76 to 2.80 Å, where O had 2 Ag at 2.05 Å and 4 K at 2.67 to 2.74 Å. At a charge of +2, with one unpaired electron and 83% of the atoms' spin on one N and one O, it has 1 O at 1.34 Å, 2 Ag at 2.02 to 2.11 Å and 1 K at 2.93 Å, where O had 2 Ag at 2.05 Å and 4 K at 2.67 to 2.74 Å (of which 3 K are now 3.06 to 3.12 Å away), and lies 0.6 Å off the site, and one O atom has moved 2.2 Å towards the defect's site.", "HSE06 often makes so wide a gap too narrow, by a few tenths of an eV or, in the widest, by over 2 eV, so levels may lie further from one edge or both than is given, and one just inside the true gap may be missed."], "on_the_method": {"known_error": "Only two deep acceptors' levels were checked, which were 0.06 and 0.13 eV deeper than measured."}}, "run_times": {"this_property": ["Our DFT code, r²SCAN single point (12 atoms, 45 k-points): 5 s on 4 vCPUs (Intel Xeon).", "Our DFT code, HSE06 single point with band energies (12 atoms, 45 k-points, bands at 2 k-points): 47 s on 16 vCPUs (Intel Xeon).", "Our DFT code, r²SCAN single point with band energies (12 atoms, 81 k-points, bands at 4 k-points): 7 s on 4 vCPUs (Intel Xeon).", "Our DFT code, r²SCAN DFPT Γ-point phonons, permittivity and Born charges with their ground state (12 atoms, 81 k-points, further k-points of its own for the field's response): 36 s on 16 vCPUs (AMD EPYC).", "pydefect, finite-size charge corrections, 24 runs: 1 to 4 s each on 4 vCPUs, summing to 47 s.", "Its runs, timed or not, include those on the perfect crystal, and the semilocal search for the defect's structures."]}}